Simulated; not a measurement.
{"material": "amorphous B₃₄Al₃₃Si₃₃ oxide", "family": "silicate glasses and oxynitrides", "design": {"base": "Si", "second": "B", "second_percent": 34, "third": "Al", "third_percent": 33, "fourth": null, "fourth_percent": 0, "nitrogen": 0}, "nominal_atomic_percent": {"Al": 12.38, "B": 12.76, "O": 62.48, "Si": 12.38}, "method": "One cell of this glass, which learned potentials quenched from the melt and DFT then relaxed. One cell's values scatter about the glass's. Springs kept the hot anions from pairing. So fast a quench leaves more disorder than a real glass has, and the composition may really crystallise or unmix. VASP then calculated the cells in r²SCAN+rVV10 at one k-point, without spin. A cell counts as relaxed if no force is over 0.15 eV/Å. A learned potential proposes how the ions follow a strain or a field, and directions in which it slides are pinned. That can leave one cell's modulus a fifth too high. The moduli are Voigt's averages, an upper bound. Neighbours are counted within 1.32 times the cation's usual distance to its three nearest anions, and their means are over the cations. The mean bond length averages each kind of bond's median. The formation energy is from the elements' crystals and molecules, whose runs had their own cutoff and k-meshes, with no correction. The electrons' responses are plain r²SCAN's. The spectrum is of independent electrons on a finer mesh, with the empty bands raised by HSE06's shift. Tauc's line is fitted where α is 30,000 to 200,000 per cm, and no gap is given where it ends well below the cells' lowest transitions. The index is at 633 nm, from ε∞ in a finite field, with that spectrum's dispersion.", "check_against_measurements": {"summary": "Against measurements on dense films and bulk glasses of oxides and oxynitrides, this method's mean error, and its root-mean-square error in a change, were: density 1% low and 5% (45 cases); Young's modulus 18% low and 21% (29 cases); index 1% high and 3% (34 cases); dielectric constant κ 3% low and 37% (76 cases); Tauc gap 13% low and 23% (31 cases, and 1 with no value). Over amorphous materials of all sorts, they were 1% high and 2% for 50 bond lengths, and 1% high and 13% for 53 coordination numbers. No formation energy or thermal conductivity was compared.", "properties": {"density": {"bar": "met", "least_change_taken_as_resolved": "12%"}, "Young's modulus": {"bar": "missed, with an error in a change of 21% (23% among films), against a bar of 11% and 64% for predicting no change", "least_change_taken_as_resolved": "26%"}, "refractive index": {"bar": "missed, with an error in a change of 4.1% among films, against a bar of 3.5% and 19% for predicting no change", "least_change_taken_as_resolved": "7%"}, "dielectric constant κ": {"bar": "missed, with an error in a change of 37% (45% among films), against a bar of 15% and 90% for predicting no change", "least_change_taken_as_resolved": "57%"}, "Tauc gap": {"bar": "missed, with an error in a change of 23%, against a bar of 9% and 39% for predicting no change", "least_change_taken_as_resolved": "26%"}, "mean bond length": {"bar": "missed, with an error in a change of 2.7% among films, against a bar of 2% and 22% for predicting no change", "least_change_taken_as_resolved": "4%"}, "mean coordination number": {"bar": "missed, with an error in a change of 13% (15% among films), against a bar of 10% and 69% for predicting no change", "least_change_taken_as_resolved": "17%"}}}, "atoms_in_the_cell": {"Al": 12, "B": 14, "O": 65, "Si": 13}, "density_g_per_cm3": 2.339, "mean_coordination": 3.744, "mean_bond_length_angstrom": 1.594, "formation_energy_ev_per_atom": -2.857, "static_dielectric_constant": 5.077, "refractive_index": 1.525, "tauc_gap_ev": 6.955, "electronic_dielectric_constant": 2.298, "hse06_gap_between_levels_at_gamma_ev": 6.282, "failures": ["It gave no elastic constants. They came out unstable, which this method's noise can cause."], "structure_from_the_learned_potential": {"cubic_cell_side_angstrom": 11.0, "positions_angstrom": {"Al": [[9.765, 5.817, 0.417], [5.931, 10.844, 10.022], [0.035, 7.359, 2.868], [6.454, 0.72, 1.712], [10.8, 8.582, 8.049], [7.417, 2.367, 9.284], [2.112, 9.842, 2.75], [0.46, 0.216, 9.671], [3.191, 4.345, 1.034], [2.919, 8.759, 8.415], [4.057, 6.846, 10.218], [4.416, 1.994, 10.283]], "B": [[5.675, 4.057, 8.373], [7.403, 4.3, 0.437], [8.52, 0.599, 10.724], [10.949, 5.804, 8.73], [5.415, 3.517, 1.656], [0.42, 0.399, 4.438], [8.087, 4.119, 7.664], [4.931, 4.977, 3.517], [0.402, 4.934, 4.014], [2.595, 9.547, 10.764], [9.269, 6.268, 7.061], [7.486, 8.639, 10.186], [7.063, 6.444, 10.272], [1.871, 2.233, 0.275]], "O": [[7.807, 7.409, 9.643], [3.7, 6.999, 8.427], [1.241, 0.825, 5.399], [8.387, 9.156, 0.077], [9.72, 4.491, 1.489], [6.031, 2.35, 2.528], [0.673, 0.934, 8.088], [6.304, 9.195, 9.932], [10.499, 10.129, 1.295], [4.599, 3.251, 0.542], [5.378, 0.846, 0.35], [6.798, 2.292, 5.195], [10.163, 10.962, 4.633], [4.467, 6.19, 3.8], [6.495, 4.42, 1.422], [10.298, 7.492, 1.003], [1.865, 3.215, 1.193], [2.396, 9.747, 1.05], [5.626, 0.027, 4.944], [4.499, 0.487, 9.223], [3.148, 1.28, 7.08], [9.464, 7.168, 3.576], [0.918, 0.346, 3.052], [6.019, 10.298, 2.562], [10.681, 5.616, 9.998], [1.395, 3.094, 6.61], [8.752, 7.039, 6.137], [5.999, 4.428, 4.154], [9.901, 9.564, 6.969], [4.507, 4.622, 8.066], [7.946, 5.581, 10.992], [7.754, 3.225, 10.753], [0.494, 5.269, 5.36], [5.681, 2.886, 9.115], [10.169, 6.828, 7.999], [8.082, 0.305, 6.212], [10.071, 1.869, 2.066], [4.357, 4.229, 2.503], [0.975, 1.111, 0.4], [6.843, 4.677, 7.971], [1.427, 8.326, 7.737], [6.931, 6.996, 4.313], [9.788, 0.654, 10.283], [0.738, 5.777, 3.026], [5.775, 0.882, 7.241], [2.837, 5.393, 6.348], [3.987, 9.737, 7.435], [3.453, 8.559, 10.231], [9.074, 4.936, 7.212], [4.923, 8.624, 4.457], [2.678, 2.17, 10.202], [7.495, 0.659, 9.662], [2.0, 10.219, 9.719], [8.313, 9.187, 4.826], [3.142, 5.814, 0.215], [10.638, 9.177, 9.773], [5.751, 6.352, 10.353], [10.903, 3.676, 3.748], [5.145, 6.655, 6.281], [3.499, 10.502, 3.483], [0.889, 5.163, 8.037], [8.326, 2.831, 7.911], [8.356, 3.308, 3.379], [8.029, 0.624, 0.981], [1.089, 8.605, 3.278]], "Si": [[10.992, 0.639, 1.671], [4.052, 5.953, 7.233], [9.993, 8.973, 0.263], [1.55, 1.502, 6.871], [5.391, 7.15, 4.755], [1.39, 4.695, 6.57], [6.616, 0.838, 5.871], [9.794, 3.368, 2.62], [4.288, 0.289, 7.605], [9.174, 10.229, 5.72], [8.387, 7.589, 4.647], [5.002, 10.094, 3.794], [6.851, 3.095, 3.824]]}}, "structure_relaxed_by_dft": {"cubic_cell_side_angstrom": 11.01, "positions_angstrom": {"Al": [[9.772, 5.83, 0.421], [5.924, 10.85, 10.042], [0.038, 7.367, 2.869], [6.452, 0.722, 1.717], [10.812, 8.592, 8.064], [7.418, 2.354, 9.278], [2.111, 9.861, 2.758], [0.459, 0.252, 9.687], [3.207, 4.357, 1.04], [2.922, 8.759, 8.433], [4.073, 6.864, 10.225], [4.421, 2.002, 10.289]], "B": [[5.684, 4.065, 8.387], [7.426, 4.301, 0.413], [8.524, 0.596, 10.739], [10.962, 5.822, 8.736], [5.431, 3.522, 1.646], [0.414, 0.401, 4.449], [8.102, 4.104, 7.669], [4.942, 4.979, 3.516], [0.41, 4.947, 4.016], [2.584, 9.566, 10.784], [9.279, 6.261, 7.065], [7.484, 8.645, 10.214], [7.072, 6.448, 10.259], [1.875, 2.249, 0.276]], "O": [[7.811, 7.427, 9.634], [3.717, 7.018, 8.437], [1.236, 0.824, 5.412], [8.394, 9.15, 0.098], [9.716, 4.492, 1.48], [6.04, 2.349, 2.528], [0.679, 0.963, 8.102], [6.289, 9.199, 9.997], [10.511, 10.144, 1.287], [4.605, 3.259, 0.533], [5.383, 0.858, 0.353], [6.803, 2.276, 5.191], [10.163, 10.983, 4.641], [4.479, 6.196, 3.797], [6.522, 4.41, 1.407], [10.305, 7.498, 1.022], [1.874, 3.231, 1.196], [2.411, 9.777, 1.064], [5.635, 0.006, 4.964], [4.498, 0.488, 9.238], [3.151, 1.27, 7.082], [9.488, 7.148, 3.589], [0.912, 0.348, 3.061], [6.009, 10.313, 2.567], [10.688, 5.657, 10.01], [1.42, 3.106, 6.599], [8.732, 7.01, 6.137], [6.013, 4.428, 4.152], [9.926, 9.57, 6.971], [4.52, 4.638, 8.071], [7.963, 5.588, 10.981], [7.775, 3.228, 10.728], [0.498, 5.279, 5.365], [5.681, 2.885, 9.123], [10.188, 6.838, 7.987], [8.082, 0.286, 6.225], [10.078, 1.871, 2.07], [4.375, 4.24, 2.494], [0.965, 1.129, 0.401], [6.862, 4.675, 7.994], [1.43, 8.323, 7.769], [6.934, 7.017, 4.294], [9.79, 0.65, 10.286], [0.76, 5.793, 3.029], [5.774, 0.886, 7.253], [2.841, 5.413, 6.362], [3.991, 9.742, 7.458], [3.432, 8.565, 10.244], [9.094, 4.929, 7.241], [4.912, 8.631, 4.453], [2.682, 2.172, 10.21], [7.493, 0.648, 9.673], [1.975, 10.236, 9.742], [8.34, 9.178, 4.834], [3.165, 5.821, 0.207], [10.63, 9.16, 9.786], [5.759, 6.352, 10.341], [10.912, 3.69, 3.744], [5.159, 6.662, 6.281], [3.492, 10.526, 3.503], [0.881, 5.156, 8.046], [8.32, 2.804, 7.894], [8.367, 3.308, 3.382], [8.027, 0.624, 0.983], [1.078, 8.628, 3.276]], "Si": [[11.002, 0.642, 1.675], [4.062, 5.97, 7.241], [10.001, 8.973, 0.27], [1.555, 1.517, 6.873], [5.397, 7.161, 4.753], [1.394, 4.708, 6.577], [6.62, 0.831, 5.885], [9.802, 3.374, 2.617], [4.289, 0.286, 7.621], [9.185, 10.232, 5.728], [8.4, 7.577, 4.65], [4.996, 10.107, 3.804], [6.863, 3.092, 3.827]]}}, "run_times": ["melt and quench on the learned potential PET-MAD-S 1.6 (with VASP's single points, to correct its pressure), 6 runs (96 to 104 atoms): 5,415 to 9,594 s each on 4 vCPUs (AMD EPYC, Intel Xeon).", "r²SCAN+rVV10 relaxation in VASP, 6 runs (96 to 104 atoms): 299 to 595 s each on 16 vCPUs (AMD EPYC, Intel Xeon).", "r²SCAN response to a field in VASP, 4 runs (99 to 104 atoms): 935 to 1,406 s each on 16 vCPUs (AMD EPYC, Intel Xeon).", "r²SCAN response to a field in VASP (again, by damped steps, as the Born charges had missed their sum rule), 3 runs (99 to 101 atoms): 1,525 to 1,967 s each on 16 vCPUs (AMD EPYC).", "r²SCAN+rVV10 force constants in VASP, 4 runs (99 to 104 atoms): 338 to 864 s each on 16 vCPUs (AMD EPYC, Intel Xeon).", "r²SCAN+rVV10 elastic constants in VASP, 5 runs (96 to 101 atoms): 774 to 1,507 s each on 16 vCPUs (AMD EPYC, Intel Xeon).", "HSE06 levels in VASP, 4 runs (99 to 104 atoms): 114 to 183 s each on 16 vCPUs (AMD EPYC).", "r²SCAN optical spectrum in VASP, 4 runs (99 to 104 atoms): 418 to 500 s each on 16 vCPUs (AMD EPYC, Intel Xeon).", "r²SCAN+rVV10 elastic constants in VASP, with no result: 1,220 s on 16 vCPUs (AMD EPYC)."]}